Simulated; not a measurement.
{"formula": "BiCuO3", "space_group": "Pnma", "property": "vacancy", "of": {"defect": "Cu vacancy", "charge": 0}, "method": {"name": "r²SCAN supercell, relaxed in a fixed cell", "program": "dft", "known_error": "In 25 pure metals the vacancy's energy was 0.3 eV from the measured one on average and up to 1.1 eV off, and five vacancies other than O's in compounds with a gap were 0.2 to 1.1 eV too low; no alloy or metallic compound was checked, and of magnetic compounds only two oxides, whose O vacancies were 0.3 and 0.9 eV too high."}, "notes": ["It is in a supercell of 80 atoms that repeats every 10.8 Å.", "In the compound the chemical potential of Cu is at most its element's, and wherever it is lower, the vacancy costs less by as much.", "Only the neutral defect was calculated, though in a crystal with a gap a charged one may cost less.", "The values leave out spin–orbit coupling.", "The remaining notes are on the crystal's structure and ground state.", "r²SCAN binds monovalent Cu in oxides too weakly against divalent Cu and the metal, by about 0.1 eV for each Cu atom in our test against measurement. So it makes Cu₂O unstable against CuO and Cu, though the real one is stable.", "r²SCAN puts Cu's and Ag's filled d levels too high, so such a compound's gap is typically 0.8 to 1.5 eV too narrow, and can close."], "caution": "The crystal's structure or ground state is in some doubt; see the notes after the results.", "values": {"formation_energy_with_its_atom_put_in_its_element_eV": 3.69, "the_same_with_no_atom_moved_eV": 5.62, "element_as": "fcc Cu (space group Fm-3m)", "change_of_net_moment_muB": 1.0}, "structure": {"cell": {"a": 8.892, "b": 6.124, "c": 5.299}, "sites": [["Bi", "4c", 0.1832, 0.25, 0.5123], ["Cu", "4a", 0, 0, 0], ["O", "4c", 0.4266, 0.25, 0.6507], ["O", "8d", 0.1701, 0.4963, 0.8163]], "relaxed_in": "r²SCAN", "starting_structure": "a calculated one from the Alexandria database"}, "ground_state": {"method": "r²SCAN", "program": "dft", "energy_above_hull_meV_per_atom": 28, "magnetic_order": "none"}, "notes_on_the_results": {"notes": ["Relaxing moves the nearest atoms: 4 O by between 1.15 Å inwards and 0.86 Å outwards. The distances that shorten by 0.4 Å or more, to under 3.6 Å, are 1 O–O from 3.60 to 1.29 Å, 2 Bi–O from 3.74 to 2.89 Å, 2 Bi–O from 3.99 to 3.48 Å, 2 Bi–O from 4.67 to 3.54 Å and 2 O–O from 3.95 to 3.20 Å.", "The crystal's gap in r²SCAN is 0.81 eV, and the vacancy leaves 1.0 electrons in it, about 0.6 eV above the valence band.", "A learned potential (PET-OMat) gave DFT its first guess. It also pushed the atoms around this vacancy to look for other minima, and the lowest that it reached in that way led DFT to the form that counts. Such a search can miss a still lower one. Three further starting structures for DFT had a new bond between two of the vacancy's anions. Those gave no clearly lower form. Also relaxed: the same site from a starting structure with bonded anions, 0.21 eV higher (its largest move is O's 1.46 Å and its shortest new contact is O–O at 1.28 Å); the same site from a starting structure with bonded anions, 0.64 eV higher (its largest move is O's 1.34 Å and its shortest new contact is O–O at 1.39 Å); the same site from its first guess, 0.76 eV higher (its largest move is O's 1.30 Å, its shortest new contact is Cu–O at 2.35 Å and its highest filled level lies about 0.7 eV above the valence band).", "The remaining notes are on the crystal's structure and ground state.", "The crystal's relaxation moved far from the starting structure."]}, "run_times": {"this_property": ["The learned potential PET-OMat, relaxations of a supercell with a vacancy (79 atoms, 1 defect position): 95 s on 16 vCPUs (Intel Xeon).", "r²SCAN relaxation in a fixed cell, 13 runs (16 k-points): from 76 s (80 atoms, 6 steps) to 7.1 min (79 atoms, spin-polarised, 10 steps) on 16 vCPUs (AMD EPYC), summing to 42 min.", "r²SCAN single point, 15 runs: from 13 s (20 atoms, 180 k-points) to 3.0 min (79 atoms, 45 k-points, spin-polarised) on 16 vCPUs (AMD EPYC), summing to 26 min.", "r²SCAN single point (20 atoms, 64 k-points): 17 s on 4 vCPUs (AMD EPYC).", "Together these used 19 vCPU-hours.", "Its runs, timed or not, include those on the perfect crystal, but not any shared ones behind its element's energy."]}}